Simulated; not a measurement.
{"formula": "BaPdGe2", "space_group": "Pmmn", "property": "electric field gradients and quadrupole couplings", "method": {"name": "r²SCAN", "program": "our DFT code", "known_error": "In our tests on 74 crystals, 83 quadrupole couplings of various elements lay typically 10% from the measured ones, and within 25% four times in five, though small ones can be far off."}, "notes": ["The gradients are for atoms at rest. Vzz is the tensor's principal value of largest size. A coupling is the size of eQVzz/h, for the isotope's tabulated quadrupole moment Q (Stone, IAEA, INDC(NDS)-0833, 2021).", "The gradient at Pd is what is left of large parts that cancel. In our repeats of gradients over 0.3 × 10²¹ V/m² that passed our other checks, our DFT code's and VASP's sizes differed by over a quarter at 3 of 36 sites of Pd and 12 of 55 of Pt."], "caution": "Some of these results are doubtful; see the notes after them.", "values": {"sites": {"Ba": {"Vzz_1e21_V_per_m2": -4.31, "asymmetry": 0.69, "Vzz_axis": "along c", "isotope": "137Ba", "quadrupole_coupling_size_MHz": 24.6, "highest_NQR_line_MHz": 13.3}, "Pd": {"Vzz_1e21_V_per_m2": 3.69, "asymmetry": 0.36, "isotope": "105Pd", "quadrupole_coupling_size_MHz": 58.9, "highest_NQR_line_MHz": 17.2}, "Ge": {"Vzz_1e21_V_per_m2": 3.18, "asymmetry": 0.55, "isotope": "73Ge", "quadrupole_coupling_size_MHz": 15.1, "highest_NQR_line_MHz": 2.45}}}, "structure": {"origin_choice": 2, "cell": {"a": 4.303, "b": 6.953, "c": 6.481}, "sites": [["Ba", "2a", 0.25, 0.25, 0.1302], ["Pd", "2b", 0.25, 0.75, 0.4151], ["Ge", "4e", 0.25, 0.0528, 0.6469]], "relaxed_in": "r²SCAN", "starting_structure": "a calculated one from the Alexandria database"}, "ground_state": {"method": "r²SCAN", "program": "our DFT code", "energy_above_hull_meV_per_atom": 17, "magnetic_order": "none"}, "notes_on_the_results": {"notes": ["At Pd and Ge, a coarser mesh of k-points may change the gradient by up to a quarter, or by 0.04 × 10²¹ V/m² where it is small."]}, "run_times": {"this_property": ["Our DFT code, r²SCAN single point with electric field gradients, 2 runs (8 atoms): 9 s (980 k-points) and 20 s (2,016 k-points) on 16 vCPUs (AMD EPYC)."]}}